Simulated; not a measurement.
{"formula": "LaZn2PN4", "space_group": "I-42m", "property": "band gap under pressure", "method": {"name": "r²SCAN, from cells of slightly less and more volume with the shape and atoms relaxed, at 0 K", "program": "dft", "known_error": "In our tests of r²SCAN on nine mostly stiff crystals without moments, the gap's dE/d ln V was on average 1.0 eV from the measured one and its dE/dP 7 meV per GPa, though a soft crystal's error per GPa can be many times that."}, "notes": ["The remaining notes are on the crystal's structure and ground state.", "The gap in r²SCAN is typically 20 to 30% too narrow, by our tests."], "values": {"gap_slope_with_pressure_meV_per_GPa": 34.7, "gap_slope_with_log_volume_eV": -5.42, "least_direct_gap_slope_with_log_volume_eV": -3.35, "hydrostatic_bulk_modulus_GPa": 156}, "structure": {"cell": {"a": 5.23, "c": 6.98}, "sites": [["La", "2a", 0, 0, 0], ["Zn", "4d", 0, 0.5, 0.25], ["P", "2b", 0, 0, 0.5], ["N", "8i", 0.1849, 0.1849, 0.3655]], "relaxed_in": "r²SCAN", "starting_structure": "a calculated one from the Alexandria database"}, "ground_state": {"method": "r²SCAN", "program": "dft", "energy_above_hull_meV_per_atom": 0, "band_gap_eV": 2.28, "magnetic_order": "none"}, "notes_on_the_results": {"notes": ["With 2% less and more volume (steps of 0.02 in ln V), and the shape and atoms relaxed, the pressure changes by +3.28 and −2.97 GPa, which is a bulk modulus of 156 GPa. Each 1% of volume changes a by 0.12% and c by 0.76%.", "The r²SCAN gap changes by +109 meV when squeezed and by −107 meV when stretched, so dE/d ln V is −5.42 eV and dE/dP is 34.7 meV per GPa.", "The least direct gap changes by +67 meV when squeezed and by −67 meV when stretched, so its dE/d ln V is −3.35 eV and its dE/dP is 21.5 meV per GPa."]}, "run_times": {"this_property": ["r²SCAN relaxation in a fixed cell, 5 runs (8 atoms, 384 k-points): from 11 s (1 step) to 17 s (3 steps) on 4 vCPUs (AMD EPYC), summing to 66 s.", "r²SCAN single point with band energies, 3 runs (8 atoms, 5×5×5 k-mesh, bands at 37 k-points): 8 to 11 s each on 4 vCPUs (AMD EPYC), summing to 27 s.", "Together these used 6.2 vCPU-minutes."]}}